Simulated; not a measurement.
{"formula": "BaRhSb", "space_group": "P2_1/c", "property": "relaxed structure and formation energy", "method": {"name": "r²SCAN+rVV10", "program": "dft"}, "notes": ["A learned potential took the relaxation's first steps, and DFT finished it. No distortion of lower symmetry was looked for, except any that an order of spins or orbitals brings, so the crystal may be unstable against one.", "The values with spin–orbit coupling rest on a further run, with no atom moved. All the others leave it out.", "The hull is built from a list of measured and predicted phases of these elements, in the same method. Most of those were relaxed by a learned potential and then loosely by DFT, which in a few left the potential's cell as it was.", "In our tests the cohesive energies of 22 transition metals missed by 0.4 eV per atom on average, and a compound carries its elements' errors in proportion.", "The states at the Fermi level are averaged over about 0.1 eV.", "The formation energy is relative to bcc Ba, fcc Rh and rhombohedral Sb."], "caution": "Some of these results are doubtful; see the notes after them.", "structure": {"cell": {"a": 6.761, "b": 6.975, "c": 8.377, "beta": 121.75}, "sites": [["Ba", "4e", 0.2071, 0.1383, 0.4117], ["Rh", "4e", 0.386, 0.6049, 0.3269], ["Sb", "4e", 0.2778, 0.6355, 0.5785]], "relaxed_in": "r²SCAN+rVV10", "before_relaxation": {"source": "a guess, made by putting other elements into another crystal's structure, and relaxing or resizing it with learned potentials", "space_group": "P2_1/c", "cell": {"a": 6.849, "b": 7.067, "c": 8.51, "beta": 122.53}, "sites": [["Ba", "4e", 0.2004, 0.1361, 0.4086], ["Rh", "4e", 0.3869, 0.6103, 0.3285], ["Sb", "4e", 0.2881, 0.6353, 0.5821]]}}, "values": {"formation_energy_eV_per_atom": -0.911, "energy_above_hull_meV_per_atom": 0, "cohesive_energy_eV_per_atom": 4.53, "band_gap_eV": 0.0, "states_at_fermi_level_per_eV_per_atom": 0.25, "unenhanced_sommerfeld_coefficient_mJ_per_K2_per_mol_of_atoms": 0.6, "density_g_per_cm3": 7.16, "volume_Å3_per_atom": 27.99, "magnetic_order": "none", "formation_energy_with_spin_orbit_eV_per_atom": -0.91, "band_gap_with_spin_orbit_eV": 0.0, "states_at_fermi_level_with_spin_orbit_per_eV_per_atom": 0.26, "dimensions_of_bonding": 3, "is_polar": false, "nearest_neighbours_Å": {"Rh–Sb": 2.56, "Ba–Rh": 3.04}, "neighbours": {"Ba": "4 Rh (1 at 3.04 and 3 at 3.42 to 3.67 Å), 7 Sb at 3.62 to 3.84 Å and 1 Ba at 3.93 Å", "Rh": "3 Sb (1 at 2.56, 1 at 2.58 and 1 at 2.59 Å), 1 Rh at 2.87 Å and 4 Ba (1 at 3.04 and 3 at 3.42 to 3.67 Å)", "Sb": "3 Rh (1 at 2.56, 1 at 2.58 and 1 at 2.59 Å), 7 Ba at 3.62 to 3.84 Å and 1 Sb at 3.77 Å"}, "lowest_mixture_of_other_formulas": [{"formula": "Ba5Sb4", "space_group": "Cmce", "share_of_atoms": 0.5, "formation_energy_eV_per_atom": -1.316, "structure_is_from": "the Materials Project"}, {"formula": "BaRh2Sb2", "space_group": "C2/c", "share_of_atoms": 0.278, "formation_energy_eV_per_atom": -0.811, "structure_is_from": "our own calculations"}, {"formula": "Rh", "share_of_atoms": 0.222}], "energy_above_that_mixture_meV_per_atom": -28}, "notes_on_the_results": {"notes": ["Learned potentials relaxed some other structures of this formula and put them higher, and DFT didn't calculate them, so one may still be lower. The nearest is in space group P2_13, and is estimated to lie about 35 meV per atom higher.", "The relaxed crystal is itself among the listed phases, one built by analogy with a form of BaRhSn.", "No lower state came from starting with parallel spins.", "It has no gap, as the valence and conduction bands overlap, by at least 0.31 eV.", "With spin–orbit coupling it has no gap, as the valence and conduction bands overlap by at least 0.30 eV. Without it there is none, as they overlap by at least 0.31 eV. The two overlaps come from different k-points, so a change in them needn't all be the coupling's."], "on_the_method": {"known_error": "On compounds with a large volume per atom in our tests, it missed measured formation enthalpies by 0.06 eV per atom and volumes by 1.7% on average. Its competing phases and elements may have used any of our builds. Put on one zero, their energies agreed within 0.13 meV per atom in nine of ten, but about one magnetic run in fifty ended in another state."}}, "run_times": {"relaxation_and_ground_state": ["The learned potential PET-MAD, first guess at the structure, which DFT may not use (12 atoms): 12 s on 4 vCPUs (Intel Xeon).", "r²SCAN+rVV10 single point (12 atoms, 24 k-points, spin-polarised): 22 s on 4 vCPUs (Intel Xeon).", "r²SCAN+rVV10 single point, 4 runs (12 atoms): from 7 s (96 k-points, spin-polarised, light settings) to 23 s (280 k-points) on 16 vCPUs, summing to 56 s.", "r²SCAN+rVV10 relaxation (12 atoms, 120 k-points, 6 steps): 12 s on 16 vCPUs (AMD EPYC).", "r²SCAN+rVV10 single point with band energies, 3 runs (12 atoms, 150 k-points): from 17 s (bands at 50 k-points) to 22 s (bands at 220 k-points) on 16 vCPUs (Intel Xeon), summing to 56 s.", "r²SCAN+rVV10 single point with density of states (12 atoms, 60 k-points, 480-point k-mesh for the density of states): 27 s on 16 vCPUs (Intel Xeon).", "r²SCAN+rVV10+SOC single point with density of states (12 atoms, 60 k-points, 480-point k-mesh for the density of states): 65 s on 16 vCPUs (Intel Xeon).", "r²SCAN+rVV10+SOC single point with band energies (12 atoms, 60 k-points, bands at 15 k-points): 19 s on 16 vCPUs (Intel Xeon).", "Together these used 65 vCPU-minutes."]}}